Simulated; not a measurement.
{"formula": "NiP2O7", "space_group": "C2", "property": "refractive index and optical absorption", "method": {"name": "r²SCAN+U by independent particles, moved to HSE06's gap, without excitons, local fields, phonons or spin–orbit coupling", "program": "dft", "known_error": "We have no test on magnets, and in our tests on 54 other crystals with direct gaps over 1.2 eV, it missed the refractive index measured below the gap by 3% on average."}, "notes": ["HSE06 can hold up moments and open a false gap in a compound that is really a metal, as many with one d electron or a mixed valence are.", "The onsets share the error of HSE06's gap. In our tests on 44 magnetic insulators of 3d metals, HSE06 missed the measured gap, mostly an edge of absorption, by 0.7 eV on average, and was usually too wide.", "The remaining notes are on the crystal's structure and ground state.", "In our tests on oxides of divalent Mn or Ni, the gap in r²SCAN with a U was mostly too narrow, by up to 1.8 eV.", "r²SCAN+U can choose the wrong magnetic order, or give one to a crystal that really has none."], "caution": "Some of these results are doubtful; see the notes after them.", "structure": {"cell": {"a": 6.636, "b": 7.929, "c": 4.544, "beta": 102.14}, "sites": [["Ni", "2a", 0, 0, 0], ["P", "4c", 0.201, 0.645, 0.4151], ["O", "2b", 0, 0.5654, 0.5], ["O", "4c", 0.1492, 0.8121, 0.2579], ["O", "4c", 0.1411, 0.1715, 0.2952], ["O", "4c", 0.2336, 0.015, 0.7917]], "relaxed_in": "r²SCAN+U (U = 2.4 eV on Ni)", "starting_structure": "a calculated one from the Alexandria database"}, "values": {"refractive_index_at_long_wavelengths": 2.51, "electronic_permittivity": 6.31, "refractive_index_at_589_nm": 2.32, "refractive_index_at_589_nm_by_polarisation": {"nearly perpendicular to the ab plane": 2.01, "along b": 2.76, "at 3° from a": 2.28}, "birefringence_at_long_wavelengths": 0.727, "birefringence_at_589_nm": 0.749, "abbe_number": null, "onset_of_direct_absorption_at_1_per_μm_eV": 1.37, "onset_above_band_gap_eV": 0.02, "onset_of_direct_absorption_at_10_per_μm_eV": 1.44, "direct_absorption_at_589_nm_per_μm": 37, "efficiency_of_an_ideal_solar_cell_0.5_μm_thick_by_direct_absorption_percent": 32.9}, "ground_state": {"method": "r²SCAN+U", "program": "dft", "energy_above_hull_meV_per_atom": 226, "magnetic_order": "antiferromagnetic"}, "notes_on_the_results": {"notes": ["Every transition is moved up by 0.95 eV, which makes the least direct gap 1.37 eV, as in HSE06. The band gap in HSE06 is 1.35 eV, and without phonons nothing is absorbed between the two.", "The transition across r²SCAN+U's least direct gap is forbidden or nearly so: its Kane energy 2|p|²/m is under 0.01 eV. No transition at that point up to 3.0 eV higher has a mean Kane energy of 1 eV. But absorption is strong just above that gap, so the transition across the least direct gap doesn't describe the edge.", "The polarisations' onsets lie close together: their spread, from where one reaches 1 per μm to where all do, is 0.02 eV.", "Up to 8 eV, the mean ε₂, smoothed by 0.1 eV, has peaks of 10 at 1.8 eV, 0.95 at 5.3 eV and 0.82 at 6.5 eV.", "Light of 589 nm lies above the direct gap, so the index there is the real part of a complex one, which we haven't tested and which can change fast with the wavelength. The mean index doesn't rise from 656 nm to 486, where it is 2.28 and 1.87, so it has no Abbe number.", "Sunlight (AM1.5G) offers 34.7 mA/cm² above the band gap of 1.35 eV, of which a film 500 nm thick on a mirror, with no reflection at its front, absorbs 34.0. With only the radiative loss of a perfect absorber with that gap, a film's efficiency would be 32.9%. That is as uncertain as the absorption near the edge.", "The shift exceeds the gap that it corrects, so the strength of the absorption near the edge is uncertain. Where that absorption is strong, the index is uncertain too, even at long wavelengths. In a magnet one shift for all transitions is crude, and those within an ion's own shell, which colour many such crystals, are missing.", "The remaining notes are on the crystal's structure and ground state.", "Another structure of this formula, one from the Materials Project in space group P2_1, lies 33 meV per atom below the crystal.", "Against the structure on which the magnetic orders were first compared, the lowest one's relaxation strains the crystal by up to 1.8% and shifts atoms by up to 0.09 Å."]}, "run_times": {"this_property": ["HSE06 single point with band energies (20 atoms, 30 k-points, bands at 6 k-points, spin-polarised): 70 s on 16 vCPUs (Intel Xeon).", "r²SCAN+U single point with independent-particle optics (20 atoms, 180 k-points, 134 bands, k·p interpolation between the k-points, spin-polarised): 80 s on 16 vCPUs (AMD EPYC).", "r²SCAN+U single point with independent-particle optics (20 atoms, 180 k-points, 1 k-point for the optics, 33 empty bands, spin-polarised): 93 s on 16 vCPUs (Intel Xeon).", "Together these used 65 vCPU-minutes."]}}